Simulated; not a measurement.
{"material": "amorphous TeO₂", "defect": "interstitial Na", "method": "These results are calculated by density functional theory, in the hybrid HSE06 unless a key names another functional. The film is modelled by 6 periodic cells, with no surface, which were chosen from 8 for a low energy and a wide gap. First the learned potential PET-MAD-S 1.6 quenched them from the melt at about 50 K/ps, with springs to keep hot anions from pairing. r²SCAN then aged each by keeping whichever of over 100 local disturbances lowered it, and r²SCAN+rVV10 relaxed it to zero stress. Plain r²SCAN then relaxed its atoms once more. Each site is a random hollow of a cell. The film only relaxes about the defect, and isn't melted or annealed with it, so an impurity that was there during growth may be bonded otherwise. The search can move the defect by a bond or more, and to another place at each charge. Our plane-wave PAW DFT code relaxed each charge at fixed volume and spin, first in r²SCAN (500 eV) from distorted starts and from the neighbouring charges' structures, and then in HSE06 (450 eV) from the best of those, at Γ. Spin–orbit coupling and zero-point motion are left out. Charged cells have Kumagai and Oba's correction, and vertical levels that of Gake et al., both in our own code, with the film's dielectric constants from perturbation theory in r²SCAN, at Γ in one to three of its cells.", "known_error": "In our tests, mostly on vacancies, H and main-group guests in oxides and nitrides, a site's thermodynamic level in HSE06 moved by 0.05 eV in VASP at the same structures (root mean square), by 0.2 in a cell four times as large, and by 0.2 with 60% more starts, which moved a mean of six sites by 0.1. Most hardly moved, and a few by 1 eV or more. Those starts moved HSE06's vertical levels by 0.4 eV, and formation energies in both HSE06 and r²SCAN by 0.2, apart from two sites in Si₃N₄. Where we compared them, HSE06's gaps of such cells lay from about 1.5 eV under measured ones (SiO₂ and AlN) to about 1 over (Nb₂O₅), so whether a level near an edge is in a real film's gap isn't settled.", "check_against_measurements": "In HSE06, eleven vertical levels in amorphous oxides were 0.9 eV from measured absorption, photoemission and detrapping energies (root mean square), which misses our bar of 0.6, though an absorption also has the attraction that these leave out. The error in a change was 1.2 eV, against 2.1 for predicting none. HSE06's thermodynamic levels in two silicate glasses failed against redox potentials in melts: under 80% of pairs were in order, and changes were worse than predicting none. A melt compensates each charge and these cells don't, and the errors follow the defect's charge, by about 1 eV for each unit.", "definitions": "A level is the Fermi level at which two relaxed charges are equal in energy, whatever barrier lies between them. A vertical level keeps the atoms of its first charge, and has no attraction between electron and hole. Each method's edges are its own highest filled and lowest empty levels of the same cell with nothing added. They can be tail states, and they and the film's own traps can lie on the miscoordinated atoms that a fast quench leaves. U is the level at which a charge gains an electron less that at which it loses one. It is given only at sites where every carrier is on or beside the defect, and the spin on the Na changes in both steps with no bond between anions made or broken, so its mean needn't be the difference of the mean levels. A carrier counts as spread if under about half of it lies in a sphere of 15 atoms' volume. So small a cell can't hold a shallow, hydrogen-like state. A state with no unpaired electron is spin-restricted. Each method has its own state of each charge, which is the lowest that it found, except that one with a spread carrier has to be 0.7 eV lower to count, and one with a carrier trapped elsewhere 0.5 eV. Charges that weren't tried can be lower, as the film itself can trap further carriers. A bond is any contact within 0.45 Å of the covalent radii's sum that no third atom bridges at over 80°. Formation energies have the Fermi level at the method's own valence edge, and exchange atoms with bcc Na. They leave out what the glass itself gained, where undoing the defect shows a gain. If the Na held all the change, its formal valence would be the charge. An atom's spin or share is that in its Voronoi cell.", "charges_tried": ["+1", "0"], "site": "5 of 6", "place_angstrom": [1.87, 0.95, 0.26], "the_host_cells_atoms_by_number_of_bonds_in_r2scan": {"O": {"1": 1, "2": 65, "3": 2}, "Te": {"3": 4, "4": 25, "5": 5}}, "structure_before_relaxing_made_from_the_r2scan_host": {"lattice_angstrom": [[12.574, 0.032, -0.291], [0.032, 11.665, -0.038], [-0.258, -0.028, 11.181]], "positions_angstrom": {"O1": [0.52, 10.68, 10.92], "O2": [9.91, 9.44, 11.04], "O3": [12.0, 6.35, 7.0], "O4": [8.89, 9.52, 8.34], "O5": [4.93, 3.18, 3.25], "O6": [6.46, -0.12, 7.55], "O7": [4.6, 9.56, 8.52], "O8": [0.68, 1.21, 1.85], "O9": [9.01, 0.64, 2.84], "O10": [11.09, 11.69, 1.12], "O11": [9.61, 11.72, 9.86], "O12": [6.36, 7.55, 6.19], "O13": [-0.22, 10.76, 5.29], "O14": [4.66, 12.08, 9.46], "O15": [1.42, 6.63, 9.07], "O16": [10.98, 7.54, 3.97], "O17": [11.36, 1.47, 5.53], "O18": [5.61, 6.87, 1.09], "O19": [7.03, 4.69, 2.58], "O20": [1.68, 0.6, 4.21], "O21": [7.21, 0.38, 4.92], "O22": [8.12, 9.42, 5.86], "O23": [4.59, 0.65, 3.87], "O24": [3.28, 0.11, 6.55], "O25": [2.53, 8.53, 4.22], "O26": [6.28, 4.88, 5.24], "O27": [0.02, 3.37, 7.54], "O28": [4.79, 9.3, 2.68], "O29": [5.61, 9.98, 0.07], "O30": [5.69, 5.47, 7.79], "O31": [7.09, 2.93, 7.93], "O32": [1.32, 0.84, 9.11], "O33": [3.72, 7.37, 7.41], "O34": [8.34, 7.42, 3.87], "O35": [7.58, 5.13, 9.59], "O36": [7.89, 8.66, 1.48], "O37": [6.65, 11.11, 2.4], "O38": [5.49, 1.29, 0.87], "O39": [0.52, 7.61, 2.52], "O40": [2.51, 8.98, 1.06], "O41": [3.1, 2.18, 10.62], "O42": [5.11, 4.01, 11.7], "O43": [0.84, 6.34, 4.96], "O44": [9.68, 4.63, 2.77], "O45": [0.65, 10.22, 2.67], "O46": [10.0, 9.7, 2.61], "O47": [5.34, 10.16, 5.55], "O48": [10.81, 9.16, 6.41], "O49": [1.93, 9.74, 8.71], "O50": [10.05, 4.81, 7.82], "O51": [2.04, 5.76, 11.63], "O52": [7.14, 1.06, 10.08], "O53": [2.51, 4.11, 2.59], "O54": [10.71, 2.78, 1.19], "O55": [10.77, 4.08, 5.16], "O56": [1.33, 8.16, 6.81], "O57": [4.98, 7.26, 4.18], "O58": [8.3, 6.22, 0.66], "O59": [10.3, 7.45, 8.75], "O60": [10.53, 5.27, -0.52], "O61": [3.19, 4.52, 9.29], "O62": [9.31, 2.81, 9.74], "O63": [8.18, 2.91, 4.42], "O64": [10.93, 11.56, 7.61], "O65": [2.87, 2.57, 7.71], "O66": [3.0, 2.61, 5.1], "O67": [12.52, 3.76, 3.04], "O68": [0.62, 3.38, 0.46], "Te69": [6.67, 8.85, 4.73], "Te70": [9.38, 10.82, 1.13], "Te71": [9.65, 7.74, 2.56], "Te72": [0.66, 9.06, 1.11], "Te73": [5.09, 2.16, 10.44], "Te74": [8.06, 4.77, 4.2], "Te75": [10.74, 3.15, 3.32], "Te76": [2.0, 1.42, 6.29], "Te77": [3.09, 9.16, 7.18], "Te78": [2.12, -0.57, 10.08], "Te79": [0.92, 4.69, 1.84], "Te80": [2.96, 6.22, 10.08], "Te81": [5.95, 10.69, 9.18], "Te82": [5.45, 0.39, 5.89], "Te83": [9.3, 8.22, 6.93], "Te84": [7.28, 1.23, 3.2], "Te85": [7.06, 7.59, 0.18], "Te86": [10.67, 11.23, 5.78], "Te87": [1.27, 6.26, 6.94], "Te88": [11.96, 1.75, 0.25], "Te89": [10.88, 2.98, 6.72], "Te90": [5.0, 6.13, 6.02], "Te91": [8.67, 4.44, 11.09], "Te92": [3.6, 7.85, 2.86], "Te93": [8.45, 1.45, 8.8], "Te94": [0.02, 11.86, 3.44], "Te95": [11.26, 5.83, 8.82], "Te96": [3.37, 2.03, 3.28], "Te97": [0.31, 8.09, 4.4], "Te98": [7.46, 4.74, 7.73], "Te99": [5.14, 4.82, 2.17], "Te100": [10.5, 10.14, 9.27], "Te101": [1.91, 2.93, 9.31], "Te102": [4.96, 10.93, 1.55], "Na103": [1.87, 0.95, 0.26]}}, "gap_in_hse06_ev": 3.88, "gap_in_r2scan_ev": 3.06, "levels": [{"charges": "+1/0", "above_valence_edge_in_hse06_ev": 3.25, "below_conduction_edge_in_hse06_ev": 0.63, "above_valence_edge_in_r2scan_ev": 2.65, "notes_on_hse06": ["Here the spin changes on the atoms beside the Na, and hardly on the Na itself."]}], "vertical_levels": [{"from_charge": "0", "to_charge": "+1", "above_valence_edge_in_hse06_ev": 0.84, "below_conduction_edge_in_hse06_ev": 3.03}], "states_in_hse06": [{"charge": "+1", "unpaired_electrons": 0, "lowest_of_the_charges_tried_at_fermi_levels": "below 3.25 eV", "formation_energy_in_r2scan_ev": -3.02, "correction_included_in_hse06_ev": 0.14, "bonds_of_the_added_Na": "O at 2.20, O at 2.23, O at 2.23, O at 2.38, O at 2.40, O at 2.49 Å", "other_minima": [{"uncorrected_energy_over_this_in_hse06_ev": 0.28, "unpaired_electrons": 0}], "unpaired_electrons_tried_in_either_method": [0], "starts": {"HSE06": 2, "r²SCAN": 10}, "largest_force_ev_per_angstrom": 0.032, "relaxed_positions_of_atoms_that_moved_over_0.15_angstrom": {"O18": [5.71, 6.85, 1.24], "O32": [1.34, 0.66, 8.94], "O41": [3.06, 1.99, 10.47], "O42": [4.91, 4.12, 11.87], "O49": [1.96, 9.58, 8.74], "O51": [1.86, 5.91, 11.6], "O53": [2.35, 4.33, 2.71], "O57": [4.92, 7.41, 4.28], "O61": [2.93, 4.41, 9.47], "O67": [12.46, 3.67, 3.19], "O68": [0.61, 3.47, 0.67], "Te73": [5.12, 2.03, 10.34], "Te75": [10.65, 3.08, 3.42], "Te79": [0.68, 4.77, 2.1], "Te80": [2.8, 6.2, 10.05], "Te99": [5.26, 4.95, 2.33], "Te101": [1.78, 2.72, 9.21], "Na103": [2.98, 3.71, 0.66]}}, {"charge": "0", "unpaired_electrons": 1, "carriers": "on or beside the defect", "lowest_of_the_charges_tried_at_fermi_levels": "above 3.25 eV", "formation_energy_in_r2scan_ev": -0.36, "bonds_of_the_added_Na": "O at 2.19, O at 2.22, O at 2.29, O at 2.31, O at 2.32, O at 2.59 Å", "atoms_with_most_spin": [{"atom": "Te79", "spin": 0.59, "from_the_added_atom_angstrom": 2.9, "bonds": "O at 1.86, O at 1.96, O at 2.47 Å"}, {"atom": "O53", "spin": 0.12, "from_the_added_atom_angstrom": 2.2, "bonds": "Te at 1.86, Na at 2.22, Te at 2.44 Å"}], "other_minima": [{"uncorrected_energy_over_this_in_hse06_ev": -0.24, "unpaired_electrons": 1, "carriers": "some trapped elsewhere in the film"}], "unpaired_electrons_tried_in_either_method": [1], "starts": {"HSE06": 2, "r²SCAN": 22}, "largest_force_ev_per_angstrom": 0.02, "relaxed_positions_of_atoms_that_moved_over_0.15_angstrom": {"O1": [0.66, 10.77, 10.93], "O2": [9.77, 9.36, 11.02], "O8": [0.67, 1.36, 1.84], "O10": [11.14, 11.41, 1.26], "O14": [4.76, 12.08, 9.35], "O16": [10.85, 7.44, 4.06], "O20": [1.66, 0.75, 4.19], "O22": [8.09, 9.33, 5.74], "O25": [2.28, 8.6, 4.13], "O26": [6.18, 5.1, 4.93], "O27": [0.09, 3.47, 7.36], "O30": [5.78, 5.3, 7.69], "O31": [7.53, 3.04, 7.66], "O32": [1.4, 0.71, 8.93], "O34": [8.28, 7.0, 3.73], "O39": [0.16, 7.83, 2.54], "O40": [2.41, 8.91, 1.18], "O41": [3.1, 2.04, 10.43], "O42": [4.82, 4.05, 11.9], "O45": [0.82, 10.42, 2.68], "O46": [9.91, 9.52, 2.72], "O49": [2.05, 9.62, 8.79], "O52": [7.13, 1.27, 9.98], "O53": [2.5, 4.19, 2.8], "O54": [10.92, 2.99, 1.24], "O55": [10.59, 4.06, 5.22], "O57": [4.74, 7.53, 4.41], "O61": [3.07, 4.48, 9.46], "O62": [9.45, 2.79, 9.81], "O63": [8.27, 2.84, 4.21], "O65": [3.01, 2.49, 7.62], "O67": [12.5, 3.94, 3.37], "O68": [0.69, 3.21, -0.05], "Te69": [6.49, 8.76, 4.72], "Te70": [9.4, 10.72, 1.28], "Te71": [9.65, 7.57, 2.55], "Te72": [0.59, 9.26, 1.18], "Te79": [0.89, 5.02, 2.37], "Te88": [12.06, 1.94, 0.15], "Te92": [3.46, 7.92, 2.88], "Te97": [0.13, 8.15, 4.45], "Te98": [7.68, 4.88, 7.7], "Te99": [5.23, 4.86, 2.36], "Te101": [1.9, 2.82, 9.12], "Na103": [2.84, 3.64, 0.68]}}]}